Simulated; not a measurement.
{"formula": "Hf2N2S", "space_group": "P-3m1", "property": "Raman spectrum", "method": {"name": "harmonic modes at Γ, from force constants, Born charges and Raman tensors by perturbation theory in r²SCAN, with Placzek's formula for a powder's areas at 532 nm and 300 K, off resonance", "program": "The DFT code, with our own scripts for the modes, their symmetries and their areas", "known_error": "In our tests on 40 insulators, half of 110 measured Raman lines were met within 1.4%, and nine in ten within 7%; the line of largest area was the one that is measured strongest in 8 of 10 crystals (whose spectra we took from memory), and no efficiency was set against a measured one."}, "notes": ["Strongest means of largest area. Widths aren't calculated, and a narrow line may stand taller.", "Only a few kinds of bond are examined in naming a mode's motion, so it may also stretch others.", "The values leave out spin–orbit coupling.", "The remaining notes are on the crystal's structure and ground state.", "A real form can lie above another if it is made at high pressure or temperature. DFT can also misrank two forms, as r²SCAN puts rutile above anatase, and hcp Co above bcc.", "The gap in r²SCAN is typically 20 to 30% too narrow, by our tests."], "caution": "Some of these results are doubtful; see the notes after them.", "structure": {"cell": {"a": 3.579, "c": 6.418}, "sites": [["Hf", "2d", "1/3", "2/3", 0.2966], ["N", "2d", "1/3", "2/3", 0.6342], ["S", "1a", 0, 0, 0]], "relaxed_in": "r²SCAN", "starting_structure": "a calculated one from the Materials Project"}, "values": {"lines_allowed_by_symmetry": 4, "strongest_line_cm-1": 121, "strongest_line_percent_of_area": 41, "strongest_line_efficiency_1e-9_per_cm_per_sr": 1100, "total_efficiency_1e-9_per_cm_per_sr": 2800, "lines": [{"frequency_cm-1": 121, "symmetry": "Eg", "area_percent_of_strongest": 100, "kinetic_energy_and_motion": "Hf 98%"}, {"frequency_cm-1": 202, "symmetry": "A1g", "area_percent_of_strongest": 32, "kinetic_energy_and_motion": "Hf 100%"}, {"frequency_cm-1": 603, "symmetry": "A1g", "area_percent_of_strongest": 20, "kinetic_energy_and_motion": "N 100%; stretches Hf–N"}, {"frequency_cm-1": 620, "symmetry": "Eg", "area_percent_of_strongest": 92, "kinetic_energy_and_motion": "N 98%; stretches Hf–N"}], "optical_modes_by_where_symmetry_allows_them": {"Raman": "2A1g + 2Eg", "infrared": "2A2u + 2Eu"}, "mean_electronic_permittivity": 7.92}, "ground_state": {"method": "r²SCAN", "program": "dft", "energy_above_hull_meV_per_atom": 15, "magnetic_order": "none"}, "notes_on_the_results": {"notes": ["The line at 620 cm⁻¹ is 92% as strong as the strongest, so a small error could make them change places.", "With a least direct gap of only 2.32 eV in r²SCAN, the Raman strengths are rough, and in our test a gap of 1.2 eV gave ZnO the wrong strongest line. They grow fast as a gap narrows, so any error in the gap shows in them, and a laser of 2.33 eV that is near the real gap, or above it, gives other strengths, by resonance.", "A separate calculation of its harmonic spectrum, by frozen waves, found no imaginary mode at its own wavevectors.", "The remaining notes are on the crystal's structure and ground state.", "The crystal lies 15 meV per atom above another structure of this formula, one built by analogy with a form of Zr₂N₂S, in space group P6_3/mmc."]}, "run_times": {"this_property": ["r²SCAN DFPT Γ-point phonons, permittivity and Born charges with their ground state (5 atoms, 243 k-points, further k-points of its own for the field's response): 32 s on 4 vCPUs (AMD EPYC).", "r²SCAN DFPT Raman tensors and χ⁽²⁾ with their ground state (5 atoms, 196 k-points, 320-point k-mesh for the density and further k-points of its own for the field's response): 36 s on 16 vCPUs (AMD EPYC).", "Together these used 12 vCPU-minutes."]}}